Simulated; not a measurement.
{"formula": "Li8Nb2O9", "space_group": "P-1", "property": "point defect", "of": {"defect": "Li on Nb's site", "site": ["Nb", "2i", 0.1413, 0.1245, 0.8565]}, "method": {"name": "r²SCAN supercell at one k-point, searched from several starting structures in PBEsol, relaxed in VASP, given its energies by single points in our DFT code, corrected for its size, and set against HSE06's band edges", "program": "VASP 6.6.1 for the supercells' structures, with our DFT code for their energies, our DFT code for the band edges and the permittivity, and pydefect 0.10.1 for the correction", "known_error": "This sort of defect wasn't checked systematically, but donors' levels deeper than 0.1 eV were 0.4 eV from measured ones on average, and anion vacancies' 0.6 eV; formation energies were 0.5 eV off for Schottky and Frenkel pairs, nearly all in halides, and a like calculation of neutral oxygen vacancies was 0.8 eV off. All those tests but the oxygen vacancies' had VASP's energies for the supercells, and not our DFT code's. The cells weren't relaxed again in our DFT code, which would usually change the energies only slightly. A capture's relaxation and emission peak are more sensitive to that."}, "notes": ["The remaining notes are on the crystal's structure and ground state.", "In a wide-gap oxide of Ti, V, Nb, Ta, Mo or W, the gap in r²SCAN is typically 0 to 15% below the measured edge of absorption, by our tests."], "caution": "Some of these results are doubtful; see the notes after them.", "values": {"host_band_gap_eV": 4.94, "stable_charges": [1, 0, -1, -2, -3, -4], "further_charges_may_be_stable": true, "transition_levels": [{"charges": "+1/0", "above_valence_band_eV": 1.17, "below_conduction_band_eV": 3.77}, {"charges": "0/-1", "above_valence_band_eV": 2.12, "below_conduction_band_eV": 2.82}, {"charges": "-1/-2", "above_valence_band_eV": 2.39, "below_conduction_band_eV": 2.55}, {"charges": "-2/-3", "above_valence_band_eV": 2.69, "below_conduction_band_eV": 2.25}, {"charges": "-3/-4", "above_valence_band_eV": 3.11, "below_conduction_band_eV": 1.83}], "formation_energy_with_fermi_level_at_valence_band_top_eV": {"+1": 2.33, "0": 3.5, "-1": 5.62, "-2": 8.01, "-3": 10.7, "-4": 13.81}, "formation_energy_with_fermi_level_in_mid_gap_eV": null, "growth_for_these_energies": {"favours_the_defect": "most", "chemical_potentials_from_elements_at_0_K_eV": {"Li": -2.42, "Nb": -9.48}, "in_equilibrium_with": ["O₂ gas at 1000 K and 1 bar", "solid Li₂O from the Materials Project"]}, "opposite_growth": {"chemical_potentials_from_elements_at_0_K_eV": {"Li": -0.59, "Nb": -0.3}, "in_equilibrium_with": ["solid Li₂O from the Materials Project", "solid LiNbO₂ from the Materials Project"], "adds_to_formation_energy_eV": 7.34}, "unpaired_electrons": {"+1": 1, "0": 0, "-1": 1, "-2": null, "-3": 1, "-4": 0}}, "structure": {"cell": {"a": 5.845, "b": 8.763, "c": 15.144, "alpha": 87.15, "beta": 79.16, "gamma": 70.65}, "sites": [["Li", "2i", 0.0216, 0.1257, 0.0429], ["Li", "2i", 0.0672, 0.6216, 0.462], ["Li", "2i", 0.0913, 0.8776, 0.7368], ["Li", "2i", 0.0957, 0.4083, 0.1429], ["Li", "2i", 0.1705, 0.6239, 0.2383], ["Li", "2i", 0.1751, 0.8702, 0.5372], ["Li", "2i", 0.2056, 0.3732, 0.9605], ["Li", "2i", 0.2445, 0.909, 0.3459], ["Li", "2i", 0.2856, 0.6274, 0.0498], ["Li", "2i", 0.2897, 0.3758, 0.7625], ["Li", "2i", 0.3297, 0.1289, 0.4456], ["Li", "2i", 0.3684, 0.8394, 0.1599], ["Li", "2i", 0.416, 0.3789, 0.5235], ["Li", "2i", 0.4395, 0.8771, 0.9781], ["Li", "2i", 0.4496, 0.1246, 0.261], ["Li", "2i", 0.4741, 0.6589, 0.6483], ["Nb", "2i", 0.0065, 0.3735, 0.3498], ["Nb", "2i", 0.1413, 0.1245, 0.8565], ["Nb", "2i", 0.2426, 0.1274, 0.6385], ["Nb", "2i", 0.3924, 0.6237, 0.8553], ["O", "2i", 0.0229, 0.3555, 0.8567], ["O", "2i", 0.0367, 0.1369, 0.5546], ["O", "2i", 0.0422, 0.8739, 0.2523], ["O", "2i", 0.1005, 0.6342, 0.9404], ["O", "2i", 0.1034, 0.3764, 0.6574], ["O", "2i", 0.1302, 0.1431, 0.3436], ["O", "2i", 0.1462, 0.8877, 0.0629], ["O", "2i", 0.193, 0.6235, 0.7494], ["O", "2i", 0.2053, 0.3842, 0.4365], ["O", "2i", 0.2638, 0.8731, 0.8429], ["O", "2i", 0.2775, 0.6142, 0.5593], ["O", "2i", 0.3094, 0.3725, 0.2471], ["O", "2i", 0.3401, 0.113, 0.9437], ["O", "2i", 0.359, 0.8961, 0.643], ["O", "2i", 0.4217, 0.364, 0.0563], ["O", "2i", 0.4238, 0.1251, 0.7506], ["O", "2i", 0.4747, 0.8575, 0.441], ["O", "2i", 0.4882, 0.6059, 0.1558]], "relaxed_in": "r²SCAN", "starting_structure": "a calculated one from the Materials Project"}, "ground_state": {"method": "r²SCAN", "program": "our DFT code", "energy_above_hull_meV_per_atom": 0, "magnetic_order": "none"}, "notes_on_the_results": {"notes": ["Charges from +2 to −4 were calculated, in a supercell of 152 atoms whose images lie 8.8 Å apart. There, at one mean-value k-point, away from Γ, VASP relaxed 29 defect structures with PBEsol, and then, with r²SCAN, the best at each charge that the defect held. A relaxation stops, often at its first step in the second functional, once it is predicted to gain under 4 meV more in the first or 8 meV in the second, and that gain is counted. One that runs out of steps may have up to 50 meV left. The size correction (after Kumagai and Oba) uses a static permittivity of 18 to 21 by axis. Of three sites it is on the one that is lowest at a charge of −4, by 0.07 and 0.17 eV in PBEsol. Its other charges were started only there, and on another site its levels may differ. Of the four sites that Nb has, only three were calculated.", "Aligned by the mean electrostatic potential, HSE06's valence-band top lies 0.77 eV below r²SCAN's, and its conduction-band bottom 0.33 eV above r²SCAN's, whose gap is 3.84 eV with the supercell's settings. Unless it is said below, a deep level stays put while those edges move, so its depth changes by that edge's shift.", "The formation energies and levels are from single points in our DFT code with r²SCAN, at the same k-point, on the structures that VASP relaxed: the perfect cell's and the defect's at charges of +2, +1, 0, −1, −2, −3 and −4. The elements' energies are our DFT code's too, as the chemical potentials are. The structures, the spins, the orbitals that decide which states count and the relaxation that follows a capture are VASP's. So are r²SCAN's own gap and band edges above, and the energy by which the perfect crystal traps a carrier, which therefore compares only roughly with the energies here.", "It isn't clear whether one of its orbitals shifts with a band edge from r²SCAN to HSE06, which leaves its level (+2/+1) unsettled.", "At a charge of −4, it has 6 O at 1.99 to 2.32 Å and 1 Li at 2.34 Å, where Nb had 6 O at 1.89 to 2.13 Å. At a charge of −3, with one unpaired electron and 72% of the atoms' spin on two O, it has 6 O at 2.00 to 2.25 Å and 1 Li at 2.44 Å, where Nb had 6 O at 1.89 to 2.13 Å. At a charge of −2, it has 5 O at 1.93 to 2.02 Å, where Nb had 6 O at 1.89 to 2.13 Å (of which 1 O is now 2.41 Å away), and lies 0.4 Å off the site, and one O atom has moved 0.8 Å off its site, and two O have formed a bond of 1.55 Å. At a charge of −1, with one unpaired electron and 80% of the atoms' spin on two O, it has 5 O at 1.83 to 2.22 Å, where Nb had 6 O at 1.89 to 2.13 Å (of which 1 O is now 2.33 Å away), and lies 0.5 Å off the site, and one O atom has moved 1.3 Å off its site, and two O have formed a bond of 1.44 Å. At a charge of 0, it has 4 O at 1.79 to 1.91 Å, where Nb had 6 O at 1.89 to 2.13 Å (of which 2 O are now 2.26 to 2.32 Å away), and lies 0.7 Å off the site, and one O atom has moved 1.4 Å off its site, and two O have formed a bond of 1.48 Å.", "At a charge of −4 at least one starting structure didn't settle, or rearranged the whole cell, and is left out. The spin isn't settled, since with two unpaired electrons the charge of −2 lies only about 0.09 eV higher than with none.", "The energy at a charge of +2 turns on whether one of its orbitals shifts with a band edge from r²SCAN to HSE06, so neither that nor its levels are settled. Whether a charge more positive than +1 is stable isn't known, since that turns on an energy that this method can't give.", "These numbers aren't settled, and are only for information. With the Fermi level at the valence-band top, the formation energy came out at 1.88 eV at a charge of +2. Counted from the valence-band top, the runs put the level (+2/+1) at 0.45 eV.", "O₂ is taken as no richer than at 1000 K and 1 bar, and all else is at 0 K. With the Fermi level less than 1.49 eV below the conduction-band bottom its energy is below zero, so it would form until it had pushed the Fermi level back.", "The size correction reaches 1.9 eV, so the energy at a charge of −4 is less sure. Its structure at a charge of +1 isn't described here, and may differ by bonds that are broken or made. Each charge's spin was chosen at a k-point that splits degenerate levels, and in PBEsol unless another came close there, so a higher one may be the true one. This Li has no valence electron left to give once the defect's charge is −4, so at −2 and 0 the further holes are on the host's atoms. Only the nearest neighbours are listed, so longer bonds may be left out. In such a compound of Nb, HSE06's gap may be too wide as well as too narrow, and the levels' depths err with it. The edges' error also passes into the formation energies of charged states, and of those with a shallow or localised carrier.", "At some charges this defect may be lower with a carrier that traps itself beside it, since such a trap wasn't sought at every charge. So the values that this is likeliest to change aren't given, and the others are for the structures that were found."]}, "run_times": {"this_property": ["Our DFT code, r²SCAN single point (76 atoms, 16 k-points): 25 s on 4 vCPUs (Intel Xeon 6975P-C).", "Our DFT code, HSE06 single point with band energies (76 atoms, 12 k-points, bands at 3 k-points): 5.0 min on 32 vCPUs (Intel Xeon).", "Our DFT code, r²SCAN single point with band energies (76 atoms, 30 k-points, bands at 4 k-points): 11 s on 16 vCPUs (AMD EPYC).", "Our DFT code, r²SCAN DFPT Γ-point phonons, permittivity and Born charges with their ground state (76 atoms, 16 k-points, further k-points of its own for the field's response): 13 s on one H100 GPU.", "pydefect, finite-size charge corrections, 31 runs: 2 to 4 s each on 4 vCPUs, summing to 99 s.", "Our DFT code, r²SCAN single point, 8 runs (152 atoms, 1 k-point): from 37 s to 4.2 min (spin-polarised, charged cell) on 4 vCPUs (Intel Xeon), summing to 20 min.", "Its runs, timed or not, include those on the perfect crystal, and any on an element, but not those behind its hull of competing phases."]}}